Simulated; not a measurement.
{"material": "Hf2Pd2In", "structure_type": "space group P4/mbm", "space_group": "P4/mbm (127)", "method": "Plane-wave PAW DFT, on a perfect, fully ordered crystal. r²SCAN, PBEsol and RPBE each relaxed it at 0 K within its space group, and searched its primitive cell for a lower electronic or magnetic state. Each keeps its own lattice. The main method is r²SCAN, whose lattice and moments any further method takes, with no such search. Spin–orbit coupling is left out unless it's named. The linearised Boltzmann equation was solved with harmonic phonons and their couplings from density-functional perturbation theory. It leaves out thermal expansion, anharmonicity, defects, and scattering by other electrons or by spins. A mean resistivity is that of the mean conductivity. A mean free path is the Fermi surface's ρλ over the resistivity, unless it's weighted by the current.", "lab_check": "This method missed its lab check. At room temperature the main method differed from the measured phonon-limited resistivities of 10 compounds by a factor of 1.6 on average (7 too low). Studies of one compound can differ by 70%. It differed from 16 less certain values, most of which include defects' resistance, by a factor of 1.9 on average (15 too low).", "conventional_cell_by_method": {"r²SCAN": {"a_A": 7.4971, "c_A": 3.369}, "PBEsol": {"a_A": 7.4533, "c_A": 3.3438}, "RPBE": {"a_A": 7.6183, "c_A": 3.4161}}, "primitive_cell_in_r²SCAN": {"vectors_A": [[7.4971, 0.0, 0.0], [0.0, 7.4971, 0.0], [0.0, 0.0, 3.369]], "fractional_sites": [["Hf", 0.1668, 0.6668, 0.0], ["Hf", 0.8332, 0.3332, 0.0], ["Hf", 0.3332, 0.1668, 0.0], ["Hf", 0.6668, 0.8332, 0.0], ["Pd", 0.3703, 0.8703, 0.5], ["Pd", 0.6297, 0.1297, 0.5], ["Pd", 0.1297, 0.3703, 0.5], ["Pd", 0.8703, 0.6297, 0.5], ["In", 0.0, 0.0, 0.5], ["In", 0.5, 0.5, 0.5]]}, "doubts": ["Some of these results are doubtful; see the notes after them."], "no_result_at_295_K": {"r²SCAN": "Its harmonic phonons have imaginary modes, of up to 6.6i meV, beside which the resistivity has no converged value. With any such modes left out, the bulk's mean came to 35.1 µΩ cm at 295 K, which may be far off.", "PBEsol": "Its harmonic phonons have imaginary modes, of up to 7.1i meV, beside which the resistivity has no converged value. With any such modes left out, the bulk's mean came to 35.4 µΩ cm at 295 K, which may be far off.", "RPBE": "Its harmonic phonons have imaginary modes, of up to 6.1i meV, beside which the resistivity has no converged value. With any such modes left out, the bulk's mean came to 38.8 µΩ cm at 295 K, which may be far off.", "r²SCAN with spin–orbit coupling": "Its harmonic phonons have imaginary modes, of up to 6.7i meV, beside which the resistivity has no converged value. With any such modes left out, the bulk's mean came to 36.6 µΩ cm at 295 K, which may be far off."}, "no_result_at_373_K": {"r²SCAN": "Its harmonic phonons have imaginary modes, of up to 6.6i meV, beside which the resistivity has no converged value. With any such modes left out, the bulk's mean came to 43.9 µΩ cm at 373 K, which may be far off.", "PBEsol": "Its harmonic phonons have imaginary modes, of up to 7.1i meV, beside which the resistivity has no converged value. With any such modes left out, the bulk's mean came to 44.1 µΩ cm at 373 K, which may be far off.", "RPBE": "Its harmonic phonons have imaginary modes, of up to 6.1i meV, beside which the resistivity has no converged value. With any such modes left out, the bulk's mean came to 48.5 µΩ cm at 373 K, which may be far off.", "r²SCAN with spin–orbit coupling": "Its harmonic phonons have imaginary modes, of up to 6.7i meV, beside which the resistivity has no converged value. With any such modes left out, the bulk's mean came to 46.1 µΩ cm at 373 K, which may be far off."}, "no_result_at_673_K": {"r²SCAN": "Its harmonic phonons have imaginary modes, of up to 6.6i meV, beside which the resistivity has no converged value. With any such modes left out, the bulk's mean came to 75.5 µΩ cm at 673 K, which may be far off.", "PBEsol": "Its harmonic phonons have imaginary modes, of up to 7.1i meV, beside which the resistivity has no converged value. With any such modes left out, the bulk's mean came to 78.4 µΩ cm at 673 K, which may be far off.", "RPBE": "Its harmonic phonons have imaginary modes, of up to 6.1i meV, beside which the resistivity has no converged value. With any such modes left out, the bulk's mean came to 84.7 µΩ cm at 673 K, which may be far off.", "r²SCAN with spin–orbit coupling": "Its harmonic phonons have imaginary modes, of up to 6.7i meV, beside which the resistivity has no converged value. With any such modes left out, the bulk's mean came to 79.2 µΩ cm at 673 K, which may be far off."}, "notes_on_the_results": {"doubts": ["In r²SCAN the program warned that its phonons hadn't converged with their meshes.", "Its lattice has imaginary harmonic phonons at 295 K in r²SCAN, PBEsol, RPBE and r²SCAN with spin–orbit coupling, of up to 7.1i meV. Whether the real crystal keeps this structure wasn't calculated."]}, "run_times": ["r²SCAN relaxation of the crystal, with a search for lower electronic states, in the DFT code (10 atoms): 156 s on 32 vCPUs (Intel Xeon).", "PBEsol relaxation of the crystal, with a search for lower electronic states, in the DFT code (10 atoms): 76 s on 32 vCPUs (Intel Xeon).", "RPBE relaxation of the crystal, with a search for lower electronic states, in the DFT code (10 atoms): 353 s on 32 vCPUs (Intel Xeon).", "r²SCAN phonons and phonon-limited resistivity, in the DFT code, 2 runs (10 atoms): 131 to 422 s each on one H100.", "PBEsol phonons and phonon-limited resistivity, in the DFT code, 2 runs (10 atoms): 952 to 1,743 s each on 32 vCPUs (AMD EPYC 9755, Intel Xeon).", "RPBE phonons and phonon-limited resistivity, in the DFT code (10 atoms): 92 s on one H100.", "r²SCAN with spin–orbit coupling phonons and phonon-limited resistivity, in the DFT code, 2 runs (10 atoms): 1,101 to 1,738 s each on one H100.", "r²SCAN phonons and phonon-limited resistivity, in the DFT code (10 atoms): 3,745 s on 32 vCPUs (AMD EPYC 9755).", "RPBE phonons and phonon-limited resistivity, in the DFT code (10 atoms): 3,185 s on 32 vCPUs (AMD EPYC 9755).", "r²SCAN with spin–orbit coupling phonons and phonon-limited resistivity, in the DFT code, in which at least one calculation stopped for want of memory: 21,932 s on 32 vCPUs (Intel Xeon)."]}